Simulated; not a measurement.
{"film": "amorphous In–Ga–Zn oxide (In:Ga:Zn = 1:1:4)", "defect": "one added H", "method": "Plane-wave PAW DFT in VASP 6.6.1, with the potentials In_d, Ga_d_GW, Zn, O and H, at 450 eV, in a periodic amorphous cell of about 72 metal atoms, made self-consistent at the one k-point (¼, ¼, ¼). Each run begins with a rough one in PBEsol, which in a charged cell gives a BRMIX warning, as it starts from neutral atoms. Every run is a single point at a structure that r²SCAN relaxed in our DFT code, in a cell that a learned potential had quenched. A defect's structure is a minimum from a search about one site. It needn't be the lowest there, nor its charge the stable one. The cell has one defect for about 100 O, and a uniform background cancels any charge. Its O are matched to the perfect film's by the least movement, which also names any vacant site, and a distance from the defect is from the nearest of that site and its H. r²SCAN and LAK are meta-GGAs, and HSE06 is a screened hybrid. A quadrupole coupling, as NMR sees it, is C_Q = eQV_zz/h, where V_zz is the largest principal value in size of the electric field gradient at the nucleus, with the atoms at rest and no spin. η is that tensor's asymmetry, from 0 to 1, and near 1 the sign of C_Q means little. Q is 2.85783 for ²H, −25.58 for ¹⁷O, 772 for ¹¹⁵In, 107 for ⁷¹Ga and 122 for ⁶⁷Zn, in mb (Pyykkö, Mol. Phys. 116, 1328, 2018), the last good to 8%. The cores are frozen, so their polarisation is left out. The atoms described are any H, any hydroxyl's O, the nearest metal to any H on metal and, where electrons are trapped, the nearby metal or pair of metals whose spheres gain most s electrons in r²SCAN. Beside an H, those must also match the metals that hold the electrons in our DFT code. If that leaves no O or no metal, the most changed one is added, which is that within 4 Å whose 1s level the defect moves most, up or down. In, Ga and Zn count as bonded to O within 2.65, 2.35 and 2.5 Å, and to H within 2.45, 2.2 and 2.25, and H to O within 1.3.", "film's_making": "The film is modelled by 6 cubic, periodic and stoichiometric cells of 156 atoms, with no surface and no hydrogen of their own. A learned potential cooled each from a melt, at 10 K/ps from 1,900 to 700 K, at no pressure. 2 more of this film's cells were dropped for beginning to crystallise. r²SCAN relaxed the cells to zero pressure, though a cube keeps a shear stress of about 1 GPa, and aged them: it put a vacancy (neutral, and +2) or a proton at each O, or a hydride beside each metal atom, relaxed, undid that and relaxed again, and kept any form that was over 0.04 eV lower with no O–O or metal–metal bond. A wider search can still find lower ones. A sputtered or ALD film isn't made so, and its structure may differ.", "known_errors": "Against PySCF's r²SCAN with all electrons in 11 small molecules, the gradients at In, Ga and Zn were on average 10 to 12% too small with the usual potentials, and 2 to 4% with semicore ones, which free the next s and p shells. With either they were about 4% too small at O, and 3% too large at H. In four cells of amorphous InGaZnO₄, semicore potentials raised In's by 10%, Ga's by 9% and Zn's by 4%. No value here is corrected for that. In five defects' cells with the usual potentials, a cutoff of 600 eV or four k-points moved an element's in r²SCAN by under 1% on average. No larger cell was tried, and no second code has repeated a film.", "lab_check": "Against seven measured couplings of Zn, Ga and O in crystalline oxides and hydroxides, r²SCAN's median miss was 20%, which misses our bar of 15%, LAK's 20% and HSE06's 18%. r²SCAN's were 20 to 26% too small at three Ga, 43% at the one Zn, and up to 17% too large at three O. With semicore potentials, which we tried afterwards, its median miss was 18%. We found none at In or H, or in a film.", "series": "Quadrupole couplings: added H atoms in amorphous In–Ga–Zn oxide (In:Ga:Zn = 1:1:4)", "cell": {"name": "cell 5, site 97", "atoms_with_no_defect": "In12 Ga12 Zn48 O84", "side_Å": 12.55, "film's_density_g/cm³": 5.7}, "charge": "+1", "hydrogen_is": "a hydroxyl", "atoms_within_4_Å_of_the_defect_or_described_below,_by_their_numbers_in_this_cell,_xyz_in_Å": "H 156: 0.00 0.00 0.00; O 122: -0.85 0.01 -0.48; O 131: 1.64 -0.37 0.91; Zn 34: -1.64 1.79 -0.19; Zn 48: 0.24 -1.58 1.84; O 146: 0.35 2.44 -0.16; Zn 58: -0.46 -0.94 -2.30; Zn 38: -2.22 -1.45 0.03; In 5: 2.24 1.53 -0.02; O 74: 1.47 -1.53 -1.77; Ga 17: 2.24 -1.83 -0.14; O 114: -1.59 -1.72 1.91; Zn 62: 0.35 2.25 -2.18; O 145: -1.30 -2.54 -1.36; O 154: -0.55 0.93 -3.17; O 97: 1.25 -3.09 0.86; O 127: -3.49 0.12 0.00; Zn 24: 0.16 3.17 1.69; O 81: -1.86 2.74 1.57; O 123: 2.37 1.97 -2.19; Zn 56: 2.50 -0.69 2.79; Zn 41: -0.23 -3.82 -0.28; O 137: 0.85 -1.12 3.71", "nuclei": [{"nucleus": "²H of atom 156", "is": "a hydroxyl's H", "neighbours_(and_how_many_O_each_metal_has)": "nearest O at 0.970 and 1.91 Å; its O has Zn at 1.97 Å (5 O), Zn at 2.07 Å (5 O), Zn at 2.09 Å (5 O)", "C_Q_MHz": {"r²SCAN": 0.272, "LAK": 0.272, "HSE06": 0.274}, "η": {"r²SCAN": 0.02, "LAK": 0.02, "HSE06": 0.02}}, {"nucleus": "¹⁷O of atom 122", "is": "a hydroxyl's O", "neighbours_(and_how_many_O_each_metal_has)": "Zn at 1.97 Å (5 O), Zn at 2.07 Å (5 O), Zn at 2.09 Å (5 O); H at 0.970 Å", "from_the_defect_Å": 0.97, "in_the_perfect_film": "Zn at 1.93 Å (4 O), Zn at 1.97 Å (4 O), Zn at 2.01 Å (5 O), Zn at 2.01 Å (4 O)", "moved_from_there_Å": 0.44, "in_the_perfect_film_in_r²SCAN": {"C_Q_MHz": 2.82, "η": 0.36}, "C_Q_MHz": {"r²SCAN": -6.07, "LAK": -6.39, "HSE06": -6.14}, "η": {"r²SCAN": 0.46, "LAK": 0.42, "HSE06": 0.46}}, {"nucleus": "⁶⁷Zn of atom 48", "is": "the most changed metal within 4 Å", "neighbours": "O at 1.83, 2.02, 2.07 and 2.07 Å; nearest metal Zn at 2.60 Å", "from_the_defect_Å": 2.44, "in_the_perfect_film": "O at 1.91, 1.97, 2.01 and 2.09 Å; nearest metal Zn at 2.77 Å", "moved_from_there_Å": 0.94, "in_the_perfect_film_in_r²SCAN": {"C_Q_MHz": 46.5, "η": 0.15}, "C_Q_MHz": {"r²SCAN": 28.8, "LAK": 29.0, "HSE06": 29.3}, "η": {"r²SCAN": 0.96, "LAK": 0.95, "HSE06": 1.0}}], "other_atoms_within_4_Å": {"columns": "the atom (and its neighbours), its distance from the defect in Å, C_Q in MHz in the perfect film in r²SCAN, the same here in r²SCAN, LAK and HSE06, and η here in r²SCAN", "rows": ["O 131 (InGaZn2) 1.91 2.98 2.36 2.29 2.48 0.45", "Zn 34 (5 O, was 4 O) 2.43 -17.0 15.5 15.9 16.0 0.56", "O 146 (InZn3) 2.47 3.75 3.96 3.73 4.12 0.27", "Zn 58 (5 O, was 4 O) 2.53 -15.3 18.6 19.0 18.5 0.79", "Zn 38 (5 O) 2.65 18.7 8.9 9.1 -9.0 0.95", "In 5 (5 O) 2.71 -206 -249 -246 -266 0.72", "O 74 (Ga2Zn) 2.76 4.42 4.49 4.17 4.71 0.73", "Ga 17 (4 O) 2.89 7.9 12.4 12.5 13.1 0.62", "O 114 (InZn2, was InZn3) 3.02 3.72 2.82 2.61 2.94 0.94", "Zn 62 (4 O) 3.16 -25.5 -25.3 -25.6 -26.5 0.70", "O 145 (Zn4) 3.16 1.71 2.07 2.01 2.11 0.97", "O 154 (Zn4) 3.35 1.14 1.40 1.29 1.44 0.31", "O 97 (GaZn3, was GaZn2) 3.44 4.74 1.64 1.60 1.70 0.21", "O 127 (InGaZn3, was InGaZn2) 3.49 1.61 1.55 1.49 1.57 0.70", "Zn 24 (4 O) 3.60 -15.4 14.5 14.9 -15.2 0.99", "O 81 (InZn3) 3.66 -2.05 -2.11 -1.95 -2.26 0.44", "O 123 (In2Zn2) 3.78 -2.73 -2.90 -2.71 -3.11 0.33", "Zn 56 (4 O) 3.81 17.5 19.4 19.8 20.1 0.86", "Zn 41 (4 O) 3.84 -10.2 -7.1 -7.2 -7.4 0.41", "O 137 (Zn4) 3.97 -2.28 3.89 3.64 4.01 0.82"]}, "run_times": ["r²SCAN ground state, with core levels and field gradients, in VASP, 2 runs (156 to 157 atoms): 602 to 717 s each on 16 vCPUs (AMD EPYC, Intel Xeon).", "LAK ground state, with core levels and field gradients, in VASP (157 atoms): 878 s on 16 vCPUs (Intel Xeon).", "HSE06 ground state, with core levels and field gradients, in VASP (157 atoms): 2,450 s on 16 vCPUs (AMD EPYC)."]}